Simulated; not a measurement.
{"formula": "Cs2AgSbI6", "space_group": "Fm-3m", "property": "effective masses", "method": {"name": "r²SCAN+rVV10 without spin–orbit coupling or phonons, as the bare bands' conductivity masses, averaged over each edge's carriers at 300 K", "program": "The DFT code and BoltzTraP2 26.3.1", "known_error": "In our tests against HSE06 with spin–orbit coupling, r²SCAN's mean masses were 8% off for the electrons of 12 semiconductors and 13% off for the holes of nine, which were mostly too light."}, "notes": ["The distance to the next band is the least at one k-point, among the states within 0.1 eV of the edge.", "Spin–orbit coupling on its heavy atoms can change the masses markedly.", "The remaining notes are on the crystal's structure and ground state.", "r²SCAN+rVV10 puts Cu's and Ag's filled d levels too high, so such a compound's gap is typically 1 to 2 eV too narrow, and can close."], "structure": {"cell": {"a": 11.904}, "sites": [["Cs", "8c", 0.25, 0.25, 0.25], ["Ag", "4a", 0, 0, 0], ["Sb", "4b", 0.5, 0.5, 0.5], ["I", "24e", 0.2481, 0, 0]], "relaxed_in": "r²SCAN+rVV10", "starting_structure": "a calculated one from the Materials Project"}, "values": {"electron_mass_mₑ": 0.21, "electron_density_of_states_mass_mₑ": 0.51, "effective_density_of_conduction_states_at_300_K_per_cm3": 9.3e+18, "conduction_bottom_at": "L", "distance_to_the_next_conduction_band_eV": 2.36, "hole_mass_mₑ": 0.32, "hole_density_of_states_mass_mₑ": 0.91, "effective_density_of_valence_states_at_300_K_per_cm3": 2.2e+19, "valence_top_at": "X", "distance_to_the_next_valence_band_eV": 0.8}, "ground_state": {"method": "r²SCAN+rVV10", "program": "dft", "energy_above_hull_meV_per_atom": 14, "magnetic_order": "none"}, "run_times": {"this_property": ["r²SCAN+rVV10 single point with band energies (10 atoms, 4×4×4 k-mesh, bands at 10 k-points): 18 s on 4 vCPUs (Intel Xeon).", "r²SCAN+rVV10 single point with band energies, 5 runs (10 atoms, 4×4×4 k-mesh): from 13 s (bands at 68 k-points) to 90 s (bands at 320 k-points) on 16 vCPUs (Intel Xeon), summing to 3.2 min.", "BoltzTraP2, band interpolation and Boltzmann transport (10 atoms, 2 bands, 392 irreducible k-points): 4 s on 4 vCPUs (AMD EPYC).", "Together these used 52 vCPU-minutes."]}}